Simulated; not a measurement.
{"formula": "SrScS2F", "space_group": "P4/mmm", "property": "large polarons", "method": {"name": "r²SCAN, by Fröhlich's model and Feynman's solution of it, from the band masses, the Born charges and the vibrations at Γ", "program": "dft", "known_error": "In our tests on six simple semiconductors and halides, the electrons' coupling lay within 20% of the value that follows from measurements in five (listed by Devreese, arXiv:cond-mat/0004497) and was half of it in CuCl (whose measured phonon we took from memory), and holes, edges of d or f bands and compounds of Pb, Bi or Po weren't tested."}, "notes": ["Masses are in electron masses, at the polar phonons' energy from each band edge, and α is the Fröhlich coupling. The model leaves out short-range forces, which can trap a carrier whatever its α.", "The remaining notes are on the crystal's structure and ground state.", "The gap in r²SCAN is typically 20 to 30% too narrow, by our tests."], "values": {"electron_frohlich_coupling": 2.25, "electron_polaron_binding_meV": 87, "electron_polaron_mass_m_e": 0.68, "hole_frohlich_coupling": 2.52, "hole_polaron_binding_meV": 98, "hole_polaron_mass_m_e": 0.95, "mean_longitudinal_polar_phonon_meV": 38}, "structure": {"cell": {"a": 5.049, "c": 4.056}, "sites": [["Sr", "1a", 0, 0, 0], ["Sc", "1d", 0.5, 0.5, 0.5], ["S", "2e", 0, 0.5, 0.5], ["F", "1c", 0.5, 0.5, 0]], "relaxed_in": "r²SCAN", "starting_structure": "a calculated one from the Alexandria database"}, "ground_state": {"method": "r²SCAN", "program": "dft", "energy_above_hull_meV_per_atom": 60, "magnetic_order": "none"}, "notes_on_the_results": {"notes": ["ε∞ is 5.20 and ε₀ is 29.9, and 1/ε∞ − 1/ε₀, as a mean over directions, is 0.160. The longitudinal polar modes that screen most lie between 14 and 65 meV. One mean stands for them only roughly.", "Electrons, at Γ: the conductivity mass is 0.40, and α uses ⟨√m⟩² = 0.47. Summed over the polar modes, α is 2.25, and with a mean phonon of 37 meV the length √(ħ/2mω) is 14.7 Å. The polaron is bound by 86.6 meV, and its mass is 0.68. With the band's anisotropy, the coupling is taken to add to the polaron's mass as α = 2.69 would in a round band. By direction and band, the masses run from about 0.27 to 2.4 or more, so one mass stands for them only roughly.", "Holes, at A: the conductivity mass is 0.53, and α uses ⟨√m⟩² = 0.60. Summed over the polar modes, α is 2.52, and with a mean phonon of 37 meV the length √(ħ/2mω) is 13.0 Å. The polaron is bound by 97.6 meV, and its mass is 0.95. With the band's anisotropy, the coupling is taken to add to the polaron's mass as α = 2.84 would in a round band. By direction and band, the masses run from about 0.38 to 2.1 or more, so one mass stands for them only roughly."]}, "run_times": {"this_property": ["r²SCAN DFPT Γ-point phonons, permittivity and Born charges with their ground state (5 atoms, 144 k-points, 891-point k-mesh for the density and further k-points of its own for the field's response): 76 s on 4 vCPUs (Intel Xeon).", "r²SCAN DFPT Γ-point phonons with their ground state (5 atoms, 588 k-points): 32 s on 16 vCPUs (Intel Xeon).", "r²SCAN single point with band energies, 2 runs (5 atoms, 96 k-points, bands at 49 k-points): 9 to 10 s each on 4 vCPUs (Intel Xeon).", "Together these used 15 vCPU-minutes."]}}